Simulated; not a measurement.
{"formula": "CuSeO3", "space_group": "P2_1/c", "property": "band gap", "method": {"name": "HSE06, without phonons or spin–orbit coupling", "program": "dft", "known_error": "In our tests on nine magnetic oxides of copper, HSE06's gap was always wider than the measured one, by 1.4 eV on average."}, "notes": ["Excitations within a partly filled d shell can absorb light far below this gap.", "Coordinates of k are in the reciprocal axes of the conventional cell.", "The remaining notes are on the crystal's structure and ground state.", "A crystal with this formula and space group has been made, but this one began from another, predicted structure, and needn't have the same arrangement of atoms.", "r²SCAN binds monovalent Cu in oxides too weakly against divalent Cu and the metal, by about 0.1 eV for each Cu atom in our test against measurement. So it makes Cu₂O unstable against CuO and Cu, though the real one is stable.", "r²SCAN+rVV10 can choose the wrong magnetic order, or give one to a crystal that really has none."], "caution": "The crystal's structure or ground state is in some doubt; see the notes after the results.", "values": {"band_gap_eV": 3.68, "gap_type": "direct", "valence_top_at": "zone-boundary point k = (0.5, 0, 0)", "conduction_bottom_at": "zone-boundary point k = (0.5, 0, 0)", "least_direct_gap_eV": 3.68, "sizes_of_the_largest_moments_within_atomic_spheres_μB": {"Cu": 0.75}}, "measured": ["Measured on CuSeO3 (phase not stated): band gap 3.9 eV.", "Measured on SeCuO3 (monoclinic, P21/c): ordered moment 0.46 μB (for Cu, 1.5 K, neutron diffraction).", "Measured on SeCuO3 (monoclinic, P21/c): ordered moment 0.73 μB (for Cu, 1.5 K, neutron diffraction)."], "structure": {"cell": {"a": 5.333, "b": 8.785, "c": 7.47, "beta": 130.18}, "sites": [["Cu", "4e", 0.1134, 0.0174, 0.3609], ["Se", "4e", 0.3175, 0.7031, 0.611], ["O", "4e", 0.0547, 0.1388, 0.1251], ["O", "4e", 0.1971, 0.6096, 0.1124], ["O", "4e", 0.3648, 0.6321, 0.8443]], "relaxed_in": "r²SCAN+rVV10", "starting_structure": "a calculated one from the Alexandria database"}, "ground_state": {"method": "r²SCAN+rVV10", "program": "dft", "energy_above_hull_meV_per_atom": 18, "band_gap_eV": 1.59, "magnetic_order": "antiferromagnetic"}, "notes_on_the_results": {"notes": ["The remaining notes are on the crystal's structure and ground state.", "The crystal's strongest bonds, judged by their lengths, formed layers before its relaxation, and now form a three-dimensional network.", "The crystal lies 18 meV per atom above another structure of this formula, one from the Materials Project in space group Pbca."]}, "run_times": {"this_property": ["HSE06 single point with band energies (20 atoms, 32 k-points, bands at 5 k-points, spin-polarised): 3.4 min on 16 vCPUs (Intel Xeon)."]}}